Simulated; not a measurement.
{"formula": "CuSnSeF", "space_group": "P4/nmm", "property": "elastic stiffness", "method": {"name": "r²SCAN, from the stresses under small strains with the atoms relaxed, at 0 K", "program": "dft", "known_error": "In our tests of r²SCAN on semiconductors and insulators without moments, the bulk modulus was typically 6% from the measured one (167 crystals), and the shear modulus 4%, mostly too high (57)."}, "notes": ["The values leave out spin–orbit coupling.", "The remaining notes are on the crystal's structure and ground state.", "r²SCAN puts Cu's and Ag's filled d levels too high, so such a compound's gap is typically 0.6 to 1.1 eV too narrow, and can close."], "caution": "Some of these results are doubtful; see the notes after them.", "values": {"bulk_modulus_GPa": null, "shear_modulus_GPa": null, "young_modulus_GPa": null, "poisson_ratio": null, "elastically_stable": null, "elastic_constants_GPa": null, "density_g_per_cm3": 6.58}, "structure": {"origin_choice": 2, "cell": {"a": 3.959, "c": 9.03}, "sites": [["Cu", "2a", 0.75, 0.25, 0], ["Sn", "2c", 0.25, 0.25, 0.3337], ["Se", "2c", 0.25, 0.25, 0.8288], ["F", "2b", 0.75, 0.25, 0.5]], "relaxed_in": "r²SCAN", "starting_structure": "a calculated one from the Open Quantum Materials Database"}, "ground_state": {"method": "r²SCAN", "program": "dft", "energy_above_hull_meV_per_atom": 111, "magnetic_order": "none"}, "notes_on_the_results": {"notes": ["A strain of about 1% moves atoms by up to 0.33 Å, and that cell ends about 8 meV per atom below the relaxed crystal. So the crystal is unstable, or only a small barrier keeps it from a lower structure, and there are no reliable elastic constants. Atoms of the site Sn move furthest, one of them roughly along a, under the strain ε₂ = +1%, ε₅ = −1.5% (x along a and y in the plane of a and b).", "A linear fit to the stresses all the same gives, in GPa, C₁₁ = 100, C₁₂ = 29.4, C₁₃ = 55.2, C₃₃ = 81.7, C₄₄ = −36.7, C₆₆ = 24.6 (atoms relaxed under strains of about 1%, x along a and y in the plane of a and b). By those the crystal would be mechanically unstable, but such a fit can't show that it is. These numbers may be far off, and don't count as results.", "That fit includes the lower structure's stress, so its numbers aren't this crystal's."]}, "run_times": {"this_property": ["r²SCAN relaxation in a fixed cell for the elastic constants, 4 runs (8 atoms, 384 k-points): from 14 s (3 steps) to 34 s (9 steps) on 16 vCPUs (AMD EPYC), summing to 95 s."]}}